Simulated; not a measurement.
{"formula": "MgZnSe2", "space_group": "P3m1", "property": "Seebeck coefficient against doping and temperature", "of": {"carriers": "holes"}, "method": {"name": "Boltzmann equation at a constant relaxation time, on HSE06's bands with spin–orbit coupling, as our own script fitted them to its levels and r²SCAN's", "program": "The DFT code and BoltzTraP2 26.3.1", "known_error": "In our only tests with gaps over 1 eV in r²SCAN, on three oxides and TiCoSb, whose gaps reach 2.2 eV, it fell short of all 14 measured coefficients, typically by a third."}, "notes": ["BoltzTraP2 interpolated the bands from 151 k-points that symmetry leaves distinct, and misses further points near the edges by about 1 meV.", "Each mass is that of one parabolic band with as many holes and the same conductivity or Seebeck coefficient.", "The values without an axis are for grains of all orientations side by side.", "While one sign of carrier conducts, the coefficient depends on how the relaxation time changes with energy, and not on its length. The second set of values has scattering in proportion to the density of states, which in doped crystals missed measurements by more, nearly always falling short, and sometimes had the wrong sign.", "Doping only moves the Fermi level in the static crystal's bands, which is crude at 10²¹ per cm³. Phonon drag and polarons are left out, and whether the crystal can be so doped or so heated isn't calculated.", "The remaining notes are on the crystal's structure and ground state.", "The gap in r²SCAN is typically 20 to 30% too narrow, by our tests."], "caution": "Some of these results are doubtful; see the notes after them.", "values": {"net_doping_per_cm3": [1e+18, 1e+19, 1e+20, 1e+21], "seebeck_coefficient_microvolt_per_K": {"300 K": [563, 366, 178, 51], "600 K": [652, 454, 260, 99], "900 K": [709, 511, 315, 142]}, "seebeck_coefficient_with_scattering_by_density_of_states_microvolt_per_K": {"300 K": [510, 315, 139, 23], "600 K": [601, 403, 211, 54], "900 K": [650, 452, 257, 85]}, "seebeck_coefficient_by_axis_microvolt_per_K": {"a": {"300 K": [565, 368, 182, 54], "600 K": [658, 460, 266, 104], "900 K": [716, 518, 322, 148]}, "c": {"300 K": [560, 362, 173, 45], "600 K": [644, 446, 251, 89], "900 K": [697, 499, 303, 130]}}, "conductivity_over_relaxation_time_1e18_per_ohm_m_s": {"300 K": [0.023, 0.23, 2.3, 21], "600 K": [0.022, 0.22, 2.2, 20], "900 K": [0.021, 0.21, 2.1, 20]}, "conductivity_over_relaxation_time_by_axis_1e18_per_ohm_m_s": {"a": {"300 K": [0.021, 0.21, 2.1, 21], "600 K": [0.021, 0.21, 2.1, 20], "900 K": [0.02, 0.2, 2.0, 20]}, "c": {"300 K": [0.027, 0.27, 2.6, 22], "600 K": [0.025, 0.25, 2.4, 21], "900 K": [0.023, 0.23, 2.2, 19]}}, "fermi_level_below_the_valence_band_top_eV": {"300 K": [-0.1, -0.04, 0.03, 0.21], "600 K": [-0.26, -0.14, -0.01, 0.19], "900 K": [-0.44, -0.26, -0.08, 0.17]}, "conductivity_mass_in_electron_masses": {"300 K": [1.2, 1.2, 1.2, 1.3], "600 K": [1.3, 1.3, 1.3, 1.4], "900 K": [1.3, 1.3, 1.3, 1.4]}, "seebeck_mass_in_electron_masses": {"300 K": [1.7, 1.7, 1.7, 1.7], "600 K": [1.7, 1.7, 1.7, 1.8], "900 K": [1.8, 1.8, 1.8, 1.9]}, "highest_power_factor_over_relaxation_time_1e10_W_per_m_K2_s": {"300 K": 7.6, "600 K": 21, "900 K": 40}, "doping_at_that_power_factor_per_cm3": {"300 K": 2e+20, "600 K": 6e+20, "900 K": 1e+21}, "seebeck_coefficient_at_that_power_factor_microvolt_per_K": {"300 K": 132, "600 K": 132, "900 K": 142}, "gap_of_these_bands_eV": 2.19}, "structure": {"cell": {"a": 3.982, "c": 6.545}, "sites": [["Mg", "1a", 0, 0, 0], ["Zn", "1b", "1/3", "2/3", 0.4677], ["Se", "1b", "1/3", "2/3", 0.8312], ["Se", "1c", "2/3", "1/3", 0.311]], "relaxed_in": "r²SCAN", "starting_structure": "a calculated one from the Alexandria database"}, "ground_state": {"method": "r²SCAN", "program": "dft", "energy_above_hull_meV_per_atom": 95, "magnetic_order": "none"}, "notes_on_the_results": {"notes": ["The bands are r²SCAN's, corrected by a fit to HSE06's own levels at 60 k-points. Near the edges the fit misses a point that is left out of it by about 1 meV, on average.", "The bands have a gap of 2.19 eV, against a gap of 1.82 eV in r²SCAN with spin–orbit coupling.", "Within 0.3 eV of their top, the valence bands have maxima at Γ (one valley, shared by 2 bands).", "The highest power factor is sought among the dopings of 10¹⁷ to 10²¹ per cm³ that give the coefficient the carriers' own sign, and leave the Fermi level within 0.5 eV of the gap. At 900 K it is still rising at one of those limits.", "The remaining notes are on the crystal's structure and ground state.", "Another structure of this formula, one from Alexandria in space group Pna2_1, lies 82 meV per atom below the crystal."]}, "run_times": {"this_property": ["r²SCAN+SOC single point with band energies, 5 runs (4 atoms, 144 k-points): from 10 s (bands at 12 k-points) to 16 s (bands at 18 k-points) on 4 vCPUs (Intel Xeon), summing to 71 s.", "r²SCAN+SOC single point with band energies (4 atoms, 144 k-points, bands at 99 k-points): 15 s on 16 vCPUs (Intel Xeon).", "Gaussian-process model of a hybrid's correction to the bands, 3 runs: 1 to 2 s each on 4 vCPUs (AMD EPYC), summing to 5 s.", "HSE06+SOC single point with band energies, 2 runs (4 atoms, 75 k-points, light settings): 39 s (bands at 20 k-points) and 53 s (bands at 28 k-points) on 16 vCPUs (AMD EPYC).", "BoltzTraP2, band interpolation and Boltzmann transport (4 atoms, 12 bands, 151 irreducible k-points): 20 s on 4 vCPUs (AMD EPYC).", "BoltzTraP2, band interpolation and search for valleys (4 atoms, 12 bands, 151 irreducible k-points): 18 s on 4 vCPUs (AMD EPYC).", "Together these used 36 vCPU-minutes."]}}